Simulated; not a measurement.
{"formula": "CrNi2Ir", "space_group": "Pmm2", "property": "orbital make-up of the electronic states", "method": {"name": "r²SCAN, with Löwdin's projections of the states", "program": "our DFT code", "known_error": "In our tests on 61 crystals, our DFT code and VASP agreed within 0.05 eV on a centre and 1 point on a share nine times in ten, but another choice of orbitals often changes a share by 10 to 60% of itself, and typically moves a centre by 0.1 eV, or by 0.3 for an early metal's d and 0.7 for a metal's p."}, "notes": ["Our DFT code projects the states on free atoms' orbitals, made orthogonal by Löwdin's method, and our own script averages over energy, so counts and shares are approximate.", "A shell's centre is the mean energy of the middle 80% of its filled states, over all its element's atoms, and its marks are the means around their 10% and 90% points. Its count includes its share of the bonds, so a formally empty shell has one too.", "Energies are from the Fermi level, and states are counted down to −12 eV, or −17 for Cr 3d. A shell may have gaps between its marks, so its centre is a mean and needn't be a level. Weight in a distant band can pull a mark far out, and the centre too.", "Densities of states are of both spins, and are converged to about 5%, except beside narrow peaks and in dips. Those at the Fermi level are averaged over about 0.1 eV, so beside a steep edge they take in its tail.", "The rest of the states lies in shells that aren't named, such as most elements' outer s, or in no orbital, as between the atoms. Most metals' empty p shells aren't projected on, so their neighbours' counts and shares take in part of that weight.", "These states are calculated without spin–orbit coupling, which would split Ir 5d.", "The remaining notes are on the crystal's structure and ground state.", "r²SCAN puts the magnetic metals Cr, Fe and Co too low in energy beside many of their compounds, so one that has been made can seem unstable, most of all where that element is among its competing phases.", "r²SCAN can give a metal moments that are too large, or that the real one lacks, and can choose the wrong order."], "structure": {"cell": {"a": 2.626, "b": 3.586, "c": 5.101}, "sites": [["Cr", "1a", 0, 0, 0], ["Ni", "1a", 0, 0, 0.4824], ["Ni", "1d", 0.5, 0.5, 0.2527], ["Ir", "1d", 0.5, 0.5, 0.7462]], "relaxed_in": "r²SCAN", "starting_structure": "a calculated one from the Alexandria database"}, "values": {"filled_shells": {"Cr 3d": {"electrons_per_atom": 5.0, "centre_eV": -2.33, "lower_mark_eV": -5.0, "upper_mark_eV": -0.5}, "Ni 3d": {"electrons_per_atom": 8.8, "centre_eV": -1.93, "lower_mark_eV": -3.9, "upper_mark_eV": -0.5}, "Ir 5d": {"electrons_per_atom": 8.0, "centre_eV": -3.55, "lower_mark_eV": -5.7, "upper_mark_eV": -0.7}}, "states_at_the_fermi_level_per_eV_per_atom": 0.91, "mean_states_per_eV_per_atom_in_ranges_from_the_fermi_level": {"−1.5 to 0 eV": 1.76, "−0.3 to 0 eV": 1.47, "0 to 0.3 eV": 0.7, "0 to 1.5 eV": 0.74}, "shares_at_the_fermi_level_percent": {"Ni 3d": 55, "Cr 3d": 19, "Ir 5d": 18, "the rest": 8}, "states_at_the_fermi_level_per_eV_per_atom_of_its_element": {"Cr 3d": 0.68, "Ni 3d": 1.0, "Ir 5d": 0.66}}, "ground_state": {"method": "r²SCAN", "program": "our DFT code", "energy_above_hull_meV_per_atom": 83, "magnetic_order": "antiferromagnetic"}, "notes_on_the_results": {"notes": ["Within 1.5 eV of the Fermi level the density of states, per eV and atom and averaged over about 0.1 eV, is highest (2.09) at −1.25 eV. Within 1.5 eV of the Fermi level it is lowest (0.62) at +1.00 eV."]}, "run_times": {"this_property": ["Our DFT code, r²SCAN single point with density of states (8 atoms, 567 k-points, 3,328-point k-mesh for the density of states, spin-polarised): 1.7 min on 16 vCPUs (Intel Xeon)."]}}